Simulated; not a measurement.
{"what": "Modifying a surface, as before an etch: N replaced by 3 Cl, on bare β-Mo₂N(001)", "coverage": "8 exchanges in the cell, which is 5.5 per nm², or 1 for each (1×1) cell of the unreconstructed face", "series": "The coverage changes, through 1, 4 and 8 in the cell.", "method": "Plane-wave PAW DFT in our DFT code, with a smooth cutoff centred on 570 eV, a Γ-centred 3×3 mesh, a dipole correction, and Gaussian smearing of 0.2 eV, extrapolated to zero. Slabs and gases were relaxed in r²SCAN+rVV10. RPBE and rev-vdW-DF2 are single points on the r²SCAN+rVV10 structures and lattice, and of those only rev-vdW-DF2 has dispersion. The cell keeps the untreated lattice, so a modified layer can be strained. Energies have no zero-point, thermal or spin–orbit terms, and none is a barrier. Each slab's energy had a search for lower electronic states, spin-polarised ones included. Each gas is the lowest of a few shapes, in each functional's own lowest spin, which needn't be the measured ground state.", "starting_surface": "Mo₆₄N₃₂, over 144.3 Å². The slab was cut from the bulk crystal, with 4 atomic layers. The lowest 2 are held at the bulk's places. The best arrangements from annealing with the learned potential PET-MAD-S were at most 0.01 eV lower in DFT. In r²SCAN+rVV10 this slab is slightly lower with weak magnetic moments, which may be an artefact of the functional.", "search": "Basin hopping with short anneals, on the learned potentials PET-MAD-XS and PET-MAD-S (1.6), which have no spin, tried 28,711 structures, with the added atoms on the surface, in its bonds and beneath it. From the lowest, 400 more were tried on another learned potential. In at least one round the lowest there didn't count, as part of its layer had come off or stood too high. The surface's own atoms could move, but none was added or lost beyond the exchange, which fixes only the net composition. A structure didn't count if a molecule had come off, if two like added atoms had bonded, if one lay among the held atoms, or if it stood over 6 Å above the starting top. DFT calculated 14 of them and relaxed 7, with PET-MAD-S choosing the optimiser's steps. 6 others went uncalculated, for want of time. The lowest in this cell needn't be the real surface's form, nor one that it can reach.", "known_errors": "This surface's values haven't been checked against measurements. On elemental metals, r²SCAN+rVV10 overbound 14 measured adatoms by a mean 12% of their bonds (0.41 eV), and RPBE erred by 5%. Against nine measured enthalpies of reactions among main-group gases, the bare electronic energies were off by a mean 2% (0.16 eV) in r²SCAN+rVV10, 8% in RPBE, 5% in rev-vdW-DF2 and 2% in HSE06. Against four of tungsten's fluorides, which also lack spin–orbit coupling, r²SCAN+rVV10 overbound by a mean 7% (0.9 eV). Removal energies haven't been checked against measurements, and aren't etch rates. They can jump by several eV between coverages, with how well the hole heals. Of about 1,600 whose remaining atoms another calculation also reached, a fifth were over 10% lower with the rest in its lowest known form. RPBE's removal energies can be far below the others'. In one test each on Si, TiN and HfO₂, relaxing the slabs in RPBE at its own volume raised them by 1, 5 and 19% (up to 0.65 eV), which closed under a fifth of that difference. A second search, twice as hard and from another seed, ended over 0.05 eV a cell above or below the first in 3 of 78 plain overlayers, and in 33 of 76 rebuilt layers. Those 33 differed by a median 3% of the mean reaction energy (0.04 eV), and four by over 10%. On the same structures and one k-point, VASP differed from our DFT code by a mean 0.7% in both 173 reaction energies (0.01 eV) and 100 removal energies (0.03 eV). Lower structures can still have been missed. A rebuilt layer's shift of levels depends on the structure that its search ended in, which all the methods share. In 76 such layers a second search moved it by a mean 22% (0.24 eV) in r²SCAN+rVV10, and by up to 2 eV, with a change of sign. It moved 78 plain overlayers' shifts by a mean 4%, and seven of those by 0.05 to 0.5 eV.", "doubts": ["Some of these results are doubtful; see the notes after them."], "lowest_structure_in_r²SCAN+rVV10": "Back bonds broken in the cell, besides those of the atoms that were exchanged: 6. Added atoms that lie beneath a neighbour: 5. Atoms other than H, N, O, S and halogens that lie over 1.2 Å from the starting places that they best match: 4 Mo (up to 4.3 Å; 4 lifted by over 1.5 Å, and at most 4.3). New bonds among the surface's own atoms: 5 Mo–Mo.", "reaction_energies_eV (negative is downhill)": [{"reaction": "N(surface) + 3 HCl(g) → 3 Cl(surface) + NH₃(g)", "mean_from_the_starting_surface": {"r²SCAN+rVV10": -2.6, "RPBE": -1.05, "rev-vdW-DF2": -2.06}, "methods_on_its_sign": "they agree", "mean_from_4_to_8_in_the_cell": {"r²SCAN+rVV10": -0.65, "RPBE": 0.63, "rev-vdW-DF2": -0.12}}, {"reaction": "N(surface) + 3/2 Cl₂(g) → 3 Cl(surface) + 1/2 N₂(g)", "mean_from_the_starting_surface": {"r²SCAN+rVV10": -4.49, "RPBE": -2.96, "rev-vdW-DF2": -3.81}, "methods_on_its_sign": "they agree"}], "taking_off_an_atom": {"about": "The energy to take one atom of the surface into the gas, alone or with ligands from within 5 Å. PET-MAD-S ranked up to 12 unlike atoms that have enough within that reach, mostly with only their own and the nearest others, and DFT relaxed what the easiest of those left behind. That had no further search, so each value is an upper bound on its reaction's energy in this cell. A lone atom was taken from a modified site. Bonds and moves are net changes, since a like atom can drop into the hole. Only these products were tried.", "from_this_surface": [{"leaves_as": "MoCl₂(g)", "its_unpaired_electrons_in_r²SCAN+rVV10": 4, "energy_eV": {"r²SCAN+rVV10": 3.37, "RPBE": 2.34, "rev-vdW-DF2": 4.04}, "methods_on_the_sign": "they agree", "bonds_cut": {"Mo–Cl": 2, "Mo–Mo": 1}, "net_bonds_gained_by_the_rest": {"Mo–Cl": 3}, "its_ligands": "It had 2 of its 2 ligands already.", "atoms_tried": 4, "largest_move_of_the_rest_Å": 2.28}, {"leaves_as": "MoCl₅(g)", "its_unpaired_electrons_in_r²SCAN+rVV10": 1, "energy_eV": {"r²SCAN+rVV10": 2.33, "RPBE": -0.41, "rev-vdW-DF2": 1.73}, "methods_on_the_sign": "they disagree, though the two with dispersion agree", "bonds_cut": {"Mo–Cl": 6, "Mo–Mo": 1}, "net_bonds_gained_by_the_rest": {"Mo–Mo": 2, "Mo–N": 1, "Mo–Cl": 1}, "its_ligands": "It had 4 of its 5 ligands, but by the net change it left 1 of those behind, and took 2 from other atoms.", "atoms_tried": 4, "largest_move_of_the_rest_Å": 3.5, "doubts": ["Some of these results are doubtful; see the notes after them."], "notes_on_the_results": {"doubts": ["It's magnetic in r²SCAN+rVV10 (9.0 μB over all atoms) but hardly or not at all in RPBE, so that may be r²SCAN's known excess of magnetism."]}}], "from_the_starting_surface": [{"leaves_as": "Mo(g)", "its_unpaired_electrons_in_r²SCAN+rVV10": 6, "energy_eV": {"r²SCAN+rVV10": 6.78, "RPBE": 6.46, "rev-vdW-DF2": 7.76}, "methods_on_the_sign": "they agree", "bonds_cut": {"Mo–N": 3}, "atoms_tried": 3, "largest_move_of_the_rest_Å": 0.22, "doubts": ["Some of these results are doubtful; see the notes after them."], "notes_on_the_results": {"doubts": ["It's magnetic in r²SCAN+rVV10 (8.7 μB over all atoms) but hardly or not at all in RPBE, so that may be r²SCAN's known excess of magnetism.", "In r²SCAN+rVV10 the program warned of: unconfirmed state.", "In RPBE the program warned of: unconfirmed state.", "In rev-vdW-DF2 the program warned of: unconfirmed state."]}}]}, "the_modified_layer": {"about": "All in r²SCAN+rVV10, as means over each group. For the surface's own atoms, two numbers are the values before and after the modification. Bonds are judged by distance. A back bond joins two of the starting surface's atoms, other than H and terminal groups, and counts as broken once it's 25% longer or another atom has gone into it. ICOHP (more negative for a stronger covalent bond, and not a bond energy) and the bond order ICOBI come from our DFT code's own, still provisional projection, and compare only between bonds of the same elements. Bader's charges are left out where their basins are in doubt. Löwdin's depend on the projection, and show only trends.", "added_atoms": [{"atoms": "9 Cl, bonded to 2 Mo", "height_over_those_Å": 1.57, "Bader_charge_e": -0.57, "Löwdin_charge_e": -0.28, "Cl–Mo": {"length_Å": 2.48, "range_Å": [2.42, 2.57], "ICOHP_eV": -2.64, "ICOBI": 0.43}}, {"atoms": "4 Cl, bonded to 3 Mo", "height_over_those_Å": 1.14, "Bader_charge_e": -0.59, "Löwdin_charge_e": -0.18, "Cl–Mo": {"length_Å": 2.512, "range_Å": [2.42, 2.62], "ICOHP_eV": -2.27, "ICOBI": 0.32}}, {"atoms": "4 Cl, bonded to 4 Mo", "height_over_those_Å": 1.65, "Bader_charge_e": -0.57, "Löwdin_charge_e": -0.2, "Cl–Mo": {"length_Å": 2.651, "range_Å": [2.52, 2.84], "ICOHP_eV": -1.62, "ICOBI": 0.24}}, {"atoms": "2 Cl, bonded to 3 Mo, with at least one of those over 0.6 Å above it", "height_over_those_Å": 1.04, "Bader_charge_e": -0.6, "Löwdin_charge_e": -0.23, "Cl–Mo": {"length_Å": 2.543, "range_Å": [2.46, 2.65], "ICOHP_eV": -2.24, "ICOBI": 0.33}}, {"atoms": "2 Cl, bonded to 2 Mo, with at least one of those over 0.6 Å above it", "height_over_those_Å": -0.26, "Bader_charge_e": -0.64, "Löwdin_charge_e": -0.39, "Cl–Mo": {"length_Å": 2.628, "range_Å": [2.38, 2.78], "ICOHP_eV": -2.18, "ICOBI": 0.35}}, {"atoms": "2 Cl, bonded to 1 Mo", "height_over_those_Å": 0.62, "Bader_charge_e": -0.52, "Löwdin_charge_e": -0.31, "Cl–Mo": {"length_Å": 2.293, "ICOHP_eV": -4.4, "ICOBI": 0.82}}, {"atoms": "1 Cl, bonded to 1 Mo, with at least one of those over 0.6 Å above it", "height_over_those_Å": -0.77, "Bader_charge_e": -0.61, "Löwdin_charge_e": -0.39, "Cl–Mo": {"length_Å": 2.356, "ICOHP_eV": -3.65, "ICOBI": 0.6}}], "lowest_and_highest_added_atom_over_the_starting_top_Å": [-0.23, 5.21], "mean_distance_to_the_nearest_like_added_atom_Å": {"Cl": 3.14}, "the_surface's_atoms": [{"atoms": "7 Mo, bonded to 1 Cl of the added atoms", "rise_Å": -0.14, "Bader_charge_e": [0.73, 0.93], "change_of_Löwdin_charge_e": 0.11, "size_of_the_Hirshfeld_moment_μB": [0.01, 0.1], "back_bonds_an_atom": {"before": 5.0, "kept": 4.0, "broken": 0.6, "lost_in_the_exchange": 0.4, "new": {"Mo": 0.1}}, "kept_back_bonds": {"to": "Mo, N", "length_Å": [2.391, 2.357], "ICOHP_eV": [-2.69, -3.07], "ICOBI": [0.43, 0.513]}}, {"atoms": "12 Mo, bonded to 3 Cl of the added atoms", "rise_Å": 0.02, "Bader_charge_e": [0.78, 0.74], "change_of_Löwdin_charge_e": -0.06, "back_bonds_an_atom": {"before": 3.5, "kept": 1.5, "lost_in_the_exchange": 2.0, "new": {"Mo": 3.0}}, "kept_back_bonds": {"to": "Mo, N", "length_Å": [2.46, 2.504], "ICOHP_eV": [-3.01, -2.8], "ICOBI": [0.666, 0.588]}}, {"atoms": "4 lifted Mo, bonded to 4 Cl of the added atoms", "rise_Å": 3.8, "Bader_charge_e": [0.78, 1.26], "change_of_Löwdin_charge_e": 0.26, "size_of_the_Hirshfeld_moment_μB": [0.01, 1.03], "back_bonds_an_atom": {"before": 3.5, "kept": 0.0, "broken": 1.5, "lost_in_the_exchange": 2.0, "new": {"Mo": 1.0}}}], "broken_back_bonds_in_the_cell": 6, "the_cell's_net_and_summed_absolute_moments_μB": {"before": [2.09, 7.2], "after": [-3.9, 13.1], "note": "7.4 of that last sum lies on the held atoms at the slab's back, and not in the modified layer."}}, "levels_eV": {"work_function_before_and_after": {"r²SCAN+rVV10": [3.79, 5.67], "RPBE": [3.61, 5.38], "rev-vdW-DF2": [4.12, 5.63]}, "its_change": {"r²SCAN+rVV10": 1.88, "RPBE": 1.76, "rev-vdW-DF2": 1.51}}, "other_structures": {"others_that_r²SCAN+rVV10_relaxed_to_within_0.01_to_0.2_eV_a_cell": 3, "some_with_other_sites_or_bonds (which needn't be the next lowest)": [{"r²SCAN+rVV10_energy_above_this_one_eV_a_cell": 0.75, "added_atoms": "15 Cl bonded to 3 Mo; 8 Cl bonded to 2 Mo; 1 Cl bonded to 3 Mo, with at least one of those over 0.6 Å above it. Broken bonds of the surface's own: 20. New ones: 21."}]}, "structure": {"about": "Relaxed in r²SCAN+rVV10, in Cartesian Å, and without its 48 deepest atoms.", "cell": [[12.014, 0.0, 0.0], [0.0, 12.014, 0.0], [0.0, 0.0, 26.0]], "added": ["Cl 11.01 6.03 13.58", "Cl 0.29 3.00 13.49", "Cl 5.87 3.08 13.18", "Cl 5.30 6.28 13.17", "Cl 9.33 2.19 12.35", "Cl 1.89 5.60 11.81", "Cl 2.82 2.44 11.59", "Cl 8.58 5.26 11.42", "Cl 11.84 1.56 10.25", "Cl 5.92 7.02 10.09", "Cl 5.95 2.07 10.07", "Cl 5.95 10.50 9.99", "Cl 11.93 7.25 9.92", "Cl 12.00 10.44 9.91", "Cl 8.90 0.05 9.71", "Cl 3.03 0.06 9.69", "Cl 3.05 8.88 9.68", "Cl 8.93 8.93 9.67", "Cl 3.12 5.85 8.70", "Cl 0.07 4.29 8.64", "Cl 9.01 5.99 8.49", "Cl 8.98 2.99 8.44", "Cl 2.95 2.96 8.38", "Cl 6.18 4.51 8.13"], "others": ["Mo 3.95 4.36 12.36", "Mo 10.49 4.18 12.35", "Mo 5.86 4.70 11.38", "Mo 0.30 3.78 11.17", "Mo 4.28 10.53 8.13", "Mo 1.18 1.11 8.13", "Mo 10.30 10.50 8.12", "Mo 7.18 1.17 8.09", "Mo 7.17 7.81 8.09", "Mo 7.64 10.47 8.07", "Mo 4.62 7.75 8.03", "Mo 1.45 7.55 8.01", "Mo 4.68 1.22 8.00", "Mo 10.68 1.22 7.99", "Mo 1.58 10.43 7.91", "Mo 10.74 7.69 7.86", "Mo 3.07 6.16 6.26", "Mo 11.94 2.92 6.25", "Mo 5.99 9.06 6.22", "Mo 5.96 3.00 6.22", "Mo 0.00 9.10 6.21", "Mo 2.91 11.99 6.21", "Mo 8.94 11.99 6.21", "Mo 5.97 12.00 6.16", "Mo 8.97 9.01 6.15", "Mo 11.96 12.01 6.15", "N 1.55 1.56 6.15", "N 7.56 1.59 6.13", "Mo 5.99 5.97 6.13", "Mo 2.99 9.05 6.12", "N 7.57 7.42 6.12", "N 4.50 10.53 6.11", "N 10.48 10.53 6.10", "N 10.55 4.49 6.09", "Mo 9.24 6.08 6.08", "Mo 11.99 6.05 6.05", "N 1.49 7.55 6.02", "N 4.44 4.53 6.02", "Mo 9.10 3.00 5.92", "Mo 3.06 3.01 5.91"]}, "notes_on_the_results": {"doubts": ["It's magnetic in r²SCAN+rVV10 (13.1 μB over all atoms) but hardly or not at all in rev-vdW-DF2, so that may be r²SCAN's known excess of magnetism.", "In r²SCAN+rVV10 the program warned of: unconfirmed state.", "In RPBE the program warned of: unconfirmed state.", "In rev-vdW-DF2 the program warned of: unconfirmed state.", "Of the starting surface: It's magnetic in r²SCAN+rVV10 (7.2 μB over all atoms) but hardly or not at all in RPBE, so that may be r²SCAN's known excess of magnetism."]}, "run_times": ["r²SCAN+rVV10 relaxation of the starting surface in our DFT code, with other functionals' single points (96 atoms): 3,302 s on 32 vCPUs (AMD EPYC).", "r²SCAN+rVV10 relaxations of a gas in our DFT code, with other functionals' single points, 7 runs (1 to 6 atoms): 56 to 2,196 s each on 8 vCPUs (AMD EPYC, Intel Xeon).", "r²SCAN+rVV10 relaxations with the treatment undone, in our DFT code (96 atoms): 7,350 s on 32 vCPUs (AMD EPYC 9755).", "r²SCAN+rVV10 relaxations of the surfaces that products leave behind, in our DFT code, with other functionals' single points (95 atoms): 12,346 s on 32 vCPUs (AMD EPYC).", "basin hopping on the learned potentials PET-MAD-XS and PET-MAD-S (1.6), 2 runs (112 atoms): 2,797 to 4,132 s each on 16 vCPUs (AMD EPYC, Intel Xeon).", "random changes to structures, with no calculation, 2 runs: 7 s each on 4 vCPUs (Intel Xeon).", "relaxations with a learned potential, and not DFT, 2 runs (112 atoms): 12 s each on one shared H100.", "r²SCAN+rVV10 relaxations of a coverage's candidates in our DFT code, with other functionals' single points (112 atoms): 21,320 s on 60 vCPUs (AMD EPYC).", "r²SCAN+rVV10 relaxations of the surfaces that products leave behind, in our DFT code, with other functionals' single points (109 atoms): 10,185 s on 60 vCPUs (AMD EPYC).", "a look for atoms to remove, on the learned potential PET-MAD-S (1.6): 49 s on 32 vCPUs (AMD EPYC 9755)."]}